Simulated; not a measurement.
{"formula": "VPd5Pt2", "space_group": "Pbam", "property": "plasma frequency and Fermi velocity", "method": {"name": "r²SCAN", "program": "The DFT code and BoltzTraP2 26.3.1", "known_error": "In our tests on 28 metals, its plasma frequencies missed the measured ones by 13% in the median and were mostly too high, most of all in the magnets Fe and FeSn, at 1.7 and 2.6 times the measured."}, "notes": ["BoltzTraP2 interpolated the bands from 7191 irreducible k-points. The sums over the Fermi surface are at 300 K, without spin–orbit coupling. The plasma frequency is Drude's, unscreened. All electrons are taken to have one mean free path λ, which isn't calculated. Correlations that make electrons heavier are left out.", "These are the figures of the magnetic order that is given, and can change much with that order.", "The remaining notes are on the crystal's structure and ground state.", "r²SCAN can give a metal moments that are too large, or that the real one lacks, and can choose the wrong order."], "values": {"plasma_frequency_eV": 3.55, "rms_fermi_velocity_1e5_m_per_s": 2.71, "resistivity_times_mean_free_path_1e-16_ohm_m2": 12.4, "lowest_plasma_frequency_eV": 3.03, "highest_plasma_frequency_eV": 4.29, "resistivity_times_mean_free_path_along_best_axis_1e-16_ohm_m2": 9.28, "resistivity_times_mean_free_path_along_worst_axis_1e-16_ohm_m2": 15.3, "spin_polarisation_of_current_percent": -1}, "structure": {"cell": {"a": 5.519, "b": 11.008, "c": 3.882}, "sites": [["V", "2a", 0, 0, 0], ["Pd", "2c", 0, 0.5, 0], ["Pd", "4g", 0.0008, 0.2447, 0], ["Pd", "4h", 0.25, 0.1245, 0.5], ["Pt", "4h", 0.2412, 0.8809, 0.5]], "relaxed_in": "r²SCAN", "starting_structure": "a calculated one from the Alexandria database"}, "ground_state": {"method": "r²SCAN", "program": "dft", "energy_above_hull_meV_per_atom": 6, "magnetic_order": "ferromagnetic"}, "notes_on_the_results": {"notes": ["The plasma frequency is 4.29 eV along a, 3.20 along b and 3.03 along c, with a root mean square of 3.55.", "The resistivity times λ is 9.28 × 10⁻¹⁶ Ω m² along a, 14.7 along b and 15.3 along c, with a harmonic mean of 12.4.", "The mean plasma frequency is 2.49 eV for the majority spin and 2.53 eV for the minority spin, which add in squares. In these sums the two spins have 0.65 and 0.32 states per eV and atom, with root-mean-square velocities of 2.33 and 3.36 × 10⁵ m/s. With one relaxation time, the current's spin polarisation is 1%, in favour of the minority spin."]}, "run_times": {"this_property": ["r²SCAN single point with band energies, 55 runs (16 atoms, 448 k-points, spin-polarised): from 48 s (bands at 160 k-points) to 3.5 min (bands at 266 k-points) on 16 vCPUs, summing to 84 min.", "BoltzTraP2, band interpolation and Boltzmann transport, 5 runs (16 atoms, 33 bands): from 7 s (64 irreducible k-points) to 63 s (2,652 irreducible k-points) on 4 vCPUs (AMD EPYC), summing to 1.7 min.", "BoltzTraP2, band interpolation and Boltzmann transport (16 atoms, 33 bands, 7,191 irreducible k-points): 4.0 min on 32 vCPUs (AMD EPYC).", "Together these used 25 vCPU-hours."]}}